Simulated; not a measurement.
{"formula": "SnTe2", "space_group": "I4/mmm", "property": "band gap", "method": {"name": "HSE06, without phonons or spin–orbit coupling", "program": "dft", "known_error": "In our tests HSE06 closed several narrow gaps, of up to 0.3 eV, and an optical one of 0.75 eV. A zero can also be false where the real crystal has a lower symmetry."}, "notes": ["The calculation keeps the crystal's symmetry, so it could miss a gap that needs orbitals or charges to order, or atoms to pair."], "structure": {"cell": {"a": 4.364, "c": 19.792}, "sites": [["Sn", "4e", 0, 0, 0.1633], ["Te", "4c", 0, 0.5, 0], ["Te", "4e", 0, 0, 0.3139]], "relaxed_in": "r²SCAN+rVV10", "starting_structure": "a calculated one from the Alexandria database"}, "values": {"band_gap_eV": 0.0, "band_gap_with_spin_orbit_eV": null}, "ground_state": {"method": "r²SCAN+rVV10", "program": "dft", "energy_above_hull_meV_per_atom": 79, "band_gap_eV": 0.0, "band_gap_with_spin_orbit_eV": 0.0, "magnetic_order": "none"}, "notes_on_the_results": {"notes": ["HSE06 with spin–orbit coupling wasn't run, since so plain a metal would have no gap with it either.", "The remaining notes are on the crystal's structure and ground state.", "Another structure of this formula, one built by analogy with a form of SnS₂, in space group P6_3mc, lies 36 meV per atom below the crystal."]}, "run_times": {"this_property": ["HSE06 single point with band energies (6 atoms, 72 k-points, bands at 8 k-points): 16 s on 16 vCPUs (AMD EPYC)."]}}